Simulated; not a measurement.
{"title": "Diffusion of Sn through HfB₂, by Hf vacancies", "series": ["Guests in HfB₂, on the Hf site", "Sn in conducting borides, oxides and phosphides, on a metal's site"], "method": "Plane-wave PAW DFT in our DFT code, in a neutral periodic cell of the ideal crystal, of fixed size, at 0 K, with no zero-point energy or spin–orbit coupling. The learned potential PET-OMat-S 1.0 proposed starting structures, and gives none of the values. r²SCAN relaxed them with quicker settings: a 2×2×2 k-mesh, a smearing of 0.2 eV, coarser grids, larger cores for a host's late metals, and plane waves that fade out around 390 eV. r²SCAN's energies are single points at those structures, on a 5×5×5 mesh (interpolated from a coarser one) with that cutoff at 390 eV and a search for lower electronic and magnetic states, and are extrapolated from a smearing of 0.1 eV to none. PBEsol, RPBE and optB86b-vdW gave single points on the coarse mesh, with spin only where r²SCAN has moments and with those structures stretched to each one's own lattice, and take r²SCAN's correction for the mesh.", "search": "The potential found 11 forms and tried 59 paths between them. r²SCAN then made 20 relaxations, screened the saddles that could matter by single points, and made 11 climbing-image elastic bands, from bent starts. No saddle's vibrations were calculated. The search allows one vacancy, within 5.7 Å of the guest, and at most one host atom on a wrong site, so it leaves out clusters of vacancies. This is diffusion through the perfect lattice, while in a real film grain boundaries are often much faster.", "definitions": "The migration barrier is the highest saddle of the lowest path found on which the guest can travel without end, over the defect's lowest form. The pair has to travel as a whole, so the vacancy must also get round the guest, or leave it and come back. A binding energy is positive where the two attract. The activation energies are the highest saddle over the lone guest on its site, with and without the cost of making the vacancy, and hold at low temperature while few guests are paired. But where a vacancy costs less than the binding energy, most guests on these sites are paired in equilibrium, so the one with equilibrium vacancies counts from the pair, and equals the migration barrier. Clusters aren't allowed for. A guest that prefers another sort of site has to pay that difference too. A removed host atom goes to a reservoir at either of two limits. Each is where the host meets that pure element (hexagonal close-packed Hf; α-rhombohedral B) or, if that comes first, where the other element's vacancies cost nothing. Each method has its own limits, which are named as in r²SCAN. These are outer bounds, which ignore antisites, the host's other compounds and any that the guest would form. A relaxation volume is by how much the defect would swell the crystal at a fixed shape (which the bulk modulus also assumes), and directions are on the conventional cell's three axes.", "known_errors": "Against measurements, the main method's activation energies with equilibrium vacancies, taken at a pure element's chemical potential or midway between the two and not at these records' narrower limits, were 51% off on average (2.25 eV, and at worst 101% too high, for Mo in MoSi₂) for 10 cases in TiC, ZrC, NbC, NiAl, MoSi₂, TiSi₂, CoSi₂ and TiN, and 9 were too high. That misses our mark for the values. The other functionals erred alike. The cell's size and the search's limits explain a part. The rest, which wasn't tested, is probably that real samples are off stoichiometry, and diffuse by clusters of defects or along boundaries. So diffusion in a real film may be many decades faster. The barrier wasn't checked apart from the other terms. In tests, a final mesh 1.6 times as dense moved 9 barriers by 0.01 eV on average (0.4% of their size, and 0.03 eV at most), and 21 vacancies' formation energies by 0.03 eV on average (1.4% of their size, and 0.13 eV at most). Cells of twice the size moved 14 barriers by 0.09 eV on average (3.0% of their size, and 0.39 eV at most), and 12 vacancies' formation energies by 0.07 eV on average (2.3% of their size, and 0.29 eV at most). VASP in our DFT code's place moved 7 barriers by 0.01 eV on average (0.3% of their size, and 0.02 eV at most), and 4 vacancies' formation energies by 0.01 eV on average (0.3% of their size, and 0.02 eV at most). The search can miss a lower path or form. Of 53 routes that a test searched again, twice as hard and with other potentials, 4 ended with a saddle or a resting form over 0.1 eV lower, and 2 with one that much higher, by up to 23% of the barrier. Binding energies are less sure in proportion. The denser mesh moved 7 of them by 0.03 eV on average (9% of their size, and 0.06 eV at most), and the larger cells moved 10 by 0.04 eV (10%, and 0.14 eV at most).", "doubts": ["Some of these results are doubtful; see the notes after them."], "host": {"name": "HfB₂", "structure": "AlB₂ type", "space_group": "P6/mmm (191)", "r²SCAN lattice constants, Å": [3.137, 3.137, 3.479], "r²SCAN bulk modulus, GPa": 258, "supercell": "192 sites, at least 12.55 Å from their images", "formation energy, eV per atom": {"r²SCAN": -1.07, "PBEsol": -1.08, "RPBE": -0.98, "optB86b-vdW": -1.04}, "r²SCAN mean Bader charges, e": {"Hf": 1.7, "B": -0.85}, "r²SCAN chemical potentials, in eV from the pure elements'": {"Hf-rich": {"Hf": 0.0, "B": -1.6}, "B-rich": {"Hf": -3.21, "B": 0.0}}}, "values": {"migration barrier, eV": {"r²SCAN": 5.63, "PBEsol": 5.8, "RPBE": 5.38, "optB86b-vdW": 5.55}, "vacancy's formation energy, eV": {"against pure Hf": {"r²SCAN": 4.62, "PBEsol": 5.1, "RPBE": 4.33, "optB86b-vdW": 4.76}, "Hf-rich": {"r²SCAN": 4.62, "PBEsol": 5.1, "RPBE": 4.33, "optB86b-vdW": 4.76}, "B-rich": {"r²SCAN": 1.41, "PBEsol": 1.86, "RPBE": 1.39, "optB86b-vdW": 1.63}}, "activation energy with equilibrium vacancies, eV": {"Hf-rich": {"r²SCAN": 9.68, "PBEsol": 10.33, "RPBE": 9.17, "optB86b-vdW": 9.75}, "B-rich": {"r²SCAN": 6.47, "PBEsol": 7.1, "RPBE": 6.24, "optB86b-vdW": 6.63}}, "binding energy of the lowest pair, eV": {"r²SCAN": 0.58, "PBEsol": 0.57, "RPBE": 0.53, "optB86b-vdW": 0.55}, "activation energy at a fixed concentration of vacancies, eV": {"r²SCAN": 5.06, "PBEsol": 5.23, "RPBE": 4.85, "optB86b-vdW": 5.0}, "r²SCAN binding energy of a pair 5.43 Å apart, partly with the quicker settings, eV": 0.06, "the path's highest hop that moves the guest": {"in which": "the guest moves 2.56 Å", "its top over the lowest pair, eV": {"r²SCAN": 0.68, "PBEsol": 0.82, "RPBE": 0.74, "optB86b-vdW": 0.72}}, "directions": "That barrier is for travel within the (0 0 1) plane or any equivalent. A vacancy that goes further than 5.7 Å from the guest wasn't tried, and might open more directions at that barrier.", "migration barrier in all three dimensions (an upper bound), eV": {"r²SCAN": 9.28, "PBEsol": 9.38, "RPBE": 8.75, "optB86b-vdW": 9.13}, "agreement": "r²SCAN, PBEsol, RPBE and optB86b-vdW put the migration barrier from 5.38 to 5.80 eV, a spread of 7% of r²SCAN's value."}, "rates": {"about": "Each is log₁₀ of a rate in s⁻¹, as ν exp(−E/kT) with that functional's energy. ν is 4 THz, the frequency in a sine-shaped well of the limiting hop's r²SCAN height, length and mass. That leaves out the entropy and the number of equivalent hops, which can add two or more decades, and an error of 0.1 eV is 0.75 decades at 400 °C.", "one pair's passages over the highest saddle": {"100 °C": {"r²SCAN": -63.5, "PBEsol": -65.8, "RPBE": -60.0, "optB86b-vdW": -62.3}, "400 °C": {"r²SCAN": -29.6, "PBEsol": -30.9, "RPBE": -27.7, "optB86b-vdW": -28.9}, "800 °C": {"r²SCAN": -13.9, "PBEsol": -14.7, "RPBE": -12.7, "optB86b-vdW": -13.5}}}, "the lowest form, in r²SCAN": {"form": "The guest is on a site of Hf, 0.29 Å from its centre. Empty site: Hf (2.8 Å from the guest).", "guest's nearest atoms' distances, Å": {"B": [2.41, 2.41, 2.41, 2.41, 2.58, 2.58, 2.58, 2.58, 2.72, 2.72, 2.73, 2.73], "Hf": [2.97, 2.97]}, "guest's Bader charge, e": 1.16, "guest's Bader volume, Å³": 14.1, "guest's moment, μB": 0.0, "relaxation volume, Å³": -0.1, "atoms around the guest (x y z from it, Å)": "B -1.44 -0.68 1.81; B -1.44 -0.68 -1.81; B 0.14 -1.59 1.81; B 0.14 -1.59 -1.81; B -1.43 1.16 1.81; B -1.43 1.16 -1.81; B 1.72 -0.66 1.81; B 1.72 -0.66 -1.81; B 0.14 2.05 1.78; B 0.14 2.05 -1.79; B 1.71 1.15 1.79; B 1.71 1.15 -1.79; Hf -2.96 0.22 0.00; Hf 1.68 -2.46 0.00; Hf -1.41 2.93 0.00; Hf 3.25 0.24 0.00; Hf 1.69 2.92 0.00"}, "the highest saddle, in r²SCAN": {"on a hop in which": "an atom of Hf moves 3.07 Å", "that atom's nearest atoms' distances, Å": {"B": [2.17, 2.17, 2.34, 2.34, 2.71, 2.71, 2.71, 2.71], "Sn": [2.64]}, "guest's nearest atoms' distances, Å": {"B": [2.38, 2.38, 2.48, 2.48, 2.48, 2.48, 2.71, 2.71, 2.71, 2.71, 3.04, 3.04], "Hf": [2.64, 2.86, 2.86, 3.07, 3.07]}, "guest's Bader charge, e": 0.69, "guest's Bader volume, Å³": 14.3, "guest's moment, μB": 0.0, "relaxation volume, Å³": 7.7, "atoms around the guest (x y z from it, Å)": "B 1.30 0.75 1.85; B 1.30 0.75 -1.85; B -0.31 1.64 1.84; B 1.27 -1.09 1.84; B -0.31 1.64 -1.84; B 1.27 -1.09 -1.84; Hf -2.29 -1.32 0.00; B -0.38 -1.98 1.81; B -1.90 0.66 1.81; B -0.38 -1.98 -1.81; B -1.90 0.66 -1.81; Hf 2.86 -0.17 0.00; Hf 1.28 2.56 0.00; B -1.89 -1.09 2.12; B -1.89 -1.09 -2.12; Hf -1.87 2.44 0.00; Hf 1.17 -2.84 0.00"}, "path": {"about": "Energies here are r²SCAN's with the quicker settings, over form A, which is the lowest with the final ones. These hops can be repeated without end, and each round advances the guest by 1.57 Å along [1 0 0] on average.", "forms": {"A": {"energy, eV": 0.0, "form": "The guest is on a site of Hf, 0.29 Å from its centre. Empty site: Hf (2.8 Å from the guest)."}}, "hops": [{"from": "A", "to": "A", "in which": "an atom of Hf moves 3.07 Å", "top, eV": 5.63}, {"from": "A", "to": "A", "in which": "the guest moves 2.56 Å", "top, eV": 0.69}]}, "notes_on_the_results": {"doubts": ["A host atom's hop limits the path, and atoms can take wrong sites well under its top. Cycles with two host atoms on wrong sites weren't tried, so the barrier is an upper bound."]}, "run_times": ["r²SCAN relaxation of the perfect supercell, in our DFT code (192 atoms): 156 s on 16 vCPUs (AMD EPYC).", "r²SCAN single points at the full cutoff, on the fine mesh with a search for lower electronic states, and on the coarse mesh, in our DFT code, 2 runs (191 to 192 atoms): 618 to 820 s each on 32 vCPUs (AMD EPYC, Intel Xeon).", "single points in PBEsol, RPBE, optB86b-vdW, in our DFT code, 2 runs (191 to 192 atoms): 311 to 330 s each on 8 vCPUs (AMD EPYC).", "relaxations of a reference crystal or molecule in each functional, in our DFT code, 8 runs (2 to 36 atoms): 8 to 49 s each on 8 vCPUs (AMD EPYC).", "a search for forms and paths with the learned potential PET-OMat-S 1.0, which only proposes structures (191 atoms): 1,220 s on 8 vCPUs (AMD EPYC).", "a stretch of the search for the lowest path, which is many r²SCAN relaxations and elastic bands, in our DFT code (191 atoms): 484 s on one H100.", "r²SCAN single points at the full cutoff, on the fine mesh with a search for lower electronic states, and on the coarse mesh, in our DFT code, 5 runs (191 to 192 atoms): 41 to 65 s each on one H100.", "single points in PBEsol, RPBE, optB86b-vdW, in our DFT code, 2 runs (191 to 192 atoms): 14 to 41 s each on one H100.", "a search for single sites' forms with the learned potential PET-OMat-S 1.0, which only proposes structures, 2 runs (191 to 192 atoms): 151 to 1,089 s each on 4 vCPUs (AMD EPYC).", "r²SCAN relaxations of one site, in our DFT code, 2 runs (191 to 192 atoms): 166 to 204 s each on 8 vCPUs (AMD EPYC, Intel Xeon 6975P-C)."]}